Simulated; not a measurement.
{"formula": "TaOBr3", "space_group": "C2/m", "property": "effective masses", "method": {"name": "r²SCAN+rVV10 without spin–orbit coupling or phonons, as the bare bands' conductivity masses, averaged over each edge's carriers at 300 K", "program": "The DFT code and BoltzTraP2 26.3.1"}, "notes": ["A carrier's mass is the harmonic mean over directions.", "The distance to the next band is the least at one k-point, among the states within 0.1 eV of the edge.", "Spin–orbit coupling on its heavy atoms can change the masses markedly.", "Coordinates of k are in the reciprocal axes of the conventional cell.", "The remaining notes are on the crystal's structure and ground state.", "The gap of a halide in r²SCAN+rVV10 is typically 25 to 35% too narrow, by our tests."], "caution": "Some of these results are doubtful; see the notes after them.", "values": {"electron_mass_mₑ": 4.6, "electron_masses_by_direction_mₑ": {"at 12° from c": 3.2, "along b": 4.7, "at 12° from the normal to the bc plane": 8.4}, "electron_density_of_states_mass_mₑ": 5.3, "effective_density_of_conduction_states_at_300_K_per_cm3": 3.1e+20, "conduction_bottom_at": "near k = (0, 0.04, 0)", "distance_to_the_next_conduction_band_eV": 0.0, "hole_mass_mₑ": 1.8, "hole_masses_by_direction_mₑ": {"along b": 0.67, "at 12° from [101]": 9.7, "at 3° from [10−1]": 14}, "hole_density_of_states_mass_mₑ": 3.7, "effective_density_of_valence_states_at_300_K_per_cm3": 1.8e+20, "valence_top_at": "zone-boundary point k = (1, 0, −0.5)", "distance_to_the_next_valence_band_eV": 0.01}, "structure": {"cell": {"a": 13.383, "b": 3.809, "c": 11.617, "beta": 119.37}, "sites": [["Ta", "4i", 0.1233, 0, 0.1949], ["O", "4i", 0.3892, 0, 0.8243], ["Br", "4i", 0.1074, 0, 0.9539], ["Br", "4i", 0.1062, 0, 0.3937], ["Br", "4i", 0.3308, 0, 0.2929]], "relaxed_in": "r²SCAN+rVV10", "starting_structure": "a calculated one from the Open Quantum Materials Database"}, "ground_state": {"method": "r²SCAN+rVV10", "program": "dft", "energy_above_hull_meV_per_atom": 0, "magnetic_order": "none"}, "notes_on_the_results": {"notes": ["With spin–orbit coupling the valence top is at Γ, so the holes' masses may differ from these."], "on_the_method": {"known_error": "We have no test on bands as narrow as its electrons', whose masses depend strongly on the functional, and whose real carriers often hop as small polarons, while in our tests the holes' masses of nine semiconductors were 13% off HSE06's."}}, "run_times": {"this_property": ["r²SCAN+rVV10 single point with band energies, 5 runs (10 atoms, 36 k-points): from 5 s (bands at 64 k-points) to 13 s (bands at 320 k-points) on 16 vCPUs (AMD EPYC), summing to 46 s.", "BoltzTraP2, band interpolation and Boltzmann transport (10 atoms, 9 bands, 584 irreducible k-points): 11 s on 4 vCPUs (Intel Xeon).", "Together these used 13 vCPU-minutes."]}}